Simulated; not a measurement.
{"material": "amorphous Si₅₃Al₄₇ oxynitride with 25% N", "family": "silicate glasses and oxynitrides", "design": {"base": "Si", "second": "Al", "second_percent": 47, "third": null, "third_percent": 0, "fourth": null, "fourth_percent": 0, "nitrogen": 25}, "nominal_atomic_percent": {"Al": 18.3, "N": 15.27, "O": 45.8, "Si": 20.63}, "method": "One cell of this glass, which learned potentials quenched from the melt and DFT then relaxed. One cell's values scatter about the glass's. Springs kept the hot anions from pairing. So fast a quench leaves more disorder than a real glass has, and the composition may really crystallise or unmix. VASP then calculated the cells in r²SCAN+rVV10 at one k-point, without spin. A cell counts as relaxed if no force is over 0.15 eV/Å. A learned potential proposes how the ions follow a strain or a field, and directions in which it slides are pinned. That can leave one cell's modulus a fifth too high. The moduli are Voigt's averages, an upper bound. Neighbours are counted within 1.32 times the cation's usual distance to its three nearest anions, and their means are over the cations. The mean bond length averages each kind of bond's median. The formation energy is from the elements' crystals and molecules, whose runs had their own cutoff and k-meshes, with no correction. The electrons' responses are plain r²SCAN's. The spectrum is of independent electrons on a finer mesh, with the empty bands raised by HSE06's shift. Tauc's line is fitted where α is 30,000 to 200,000 per cm, and no gap is given where it ends well below the cells' lowest transitions. The index is at 633 nm, from ε∞ in a finite field, with that spectrum's dispersion.", "check_against_measurements": {"summary": "Against measurements on dense films and bulk glasses of oxides and oxynitrides, this method's mean error, and its root-mean-square error in a change, were: density 1% low and 5% (45 cases); Young's modulus 18% low and 21% (29 cases); index 1% high and 3% (34 cases); dielectric constant κ 3% low and 37% (76 cases); Tauc gap 13% low and 23% (31 cases, and 1 with no value). Over amorphous materials of all sorts, they were 1% high and 2% for 50 bond lengths, and 1% high and 13% for 53 coordination numbers. No formation energy or thermal conductivity was compared.", "properties": {"density": {"bar": "met", "least_change_taken_as_resolved": "12%"}, "Young's modulus": {"bar": "missed, with an error in a change of 21% (23% among films), against a bar of 11% and 64% for predicting no change", "least_change_taken_as_resolved": "26%"}, "refractive index": {"bar": "missed, with an error in a change of 4.1% among films, against a bar of 3.5% and 19% for predicting no change", "least_change_taken_as_resolved": "7%"}, "dielectric constant κ": {"bar": "missed, with an error in a change of 37% (45% among films), against a bar of 15% and 90% for predicting no change", "least_change_taken_as_resolved": "45%"}, "Tauc gap": {"bar": "missed, with an error in a change of 23%, against a bar of 9% and 39% for predicting no change", "least_change_taken_as_resolved": "26%"}, "mean bond length": {"bar": "missed, with an error in a change of 2.7% among films, against a bar of 2% and 22% for predicting no change", "least_change_taken_as_resolved": "4%"}, "mean coordination number": {"bar": "missed, with an error in a change of 13% (15% among films), against a bar of 10% and 69% for predicting no change", "least_change_taken_as_resolved": "17%"}}}, "atoms_in_the_cell": {"Al": 19, "N": 15, "O": 46, "Si": 20}, "density_g_per_cm3": 2.821, "youngs_modulus_gpa": 140.496, "mean_coordination": 4.179, "mean_bond_length_angstrom": 1.744, "formation_energy_ev_per_atom": -2.536, "bulk_modulus_gpa": 102.794, "shear_modulus_gpa": 55.217, "failures": [], "structure_from_the_learned_potential": {"cubic_cell_side_angstrom": 10.631, "positions_angstrom": {"Al": [[10.394, 1.356, 6.101], [5.587, 6.771, 0.112], [1.736, 6.272, 6.567], [1.205, 10.183, 3.506], [9.788, 10.506, 8.804], [7.885, 2.983, 6.624], [9.071, 8.107, 9.873], [6.501, 9.579, 9.186], [1.856, 7.218, 3.518], [0.423, 7.9, 1.534], [0.593, 3.538, 7.452], [6.197, 4.581, 8.72], [8.182, 9.793, 6.342], [1.877, 0.428, 7.966], [6.319, 2.225, 1.814], [4.536, 9.837, 3.928], [6.846, 7.365, 7.783], [8.842, 4.99, 9.13], [1.557, 8.087, 9.223]], "N": [[7.7, 3.538, 8.421], [8.498, 6.821, 8.553], [2.14, 7.427, 5.26], [1.745, 1.091, 2.317], [3.46, 1.116, 8.49], [8.237, 9.779, 9.869], [8.14, 7.674, 3.467], [10.476, 8.545, 8.693], [6.826, 5.509, 10.226], [1.46, 4.48, 5.903], [3.056, 9.155, 9.249], [5.536, 7.837, 9.072], [10.58, 4.434, 8.921], [9.731, 3.135, 6.118], [7.51, 1.587, 0.446]], "O": [[3.574, 2.845, 6.602], [1.003, 1.783, 7.253], [5.292, 0.427, 4.876], [6.515, 3.932, 1.796], [6.049, 7.107, 1.762], [0.896, 2.515, 0.143], [1.674, 9.737, 6.848], [6.074, 5.851, 7.124], [4.157, 10.226, 2.309], [6.934, 9.221, 7.467], [0.85, 0.223, 9.485], [2.792, 0.524, 0.311], [0.706, 1.053, 4.604], [0.09, 6.404, 6.988], [4.166, 4.951, 5.345], [3.951, 6.242, 0.002], [2.239, 3.563, 8.699], [6.297, 6.018, 4.332], [2.832, 9.86, 4.571], [5.336, 10.536, 10.015], [2.615, 6.964, 8.099], [8.904, 8.187, 6.283], [9.494, 5.386, 4.545], [4.085, 8.615, 6.749], [0.305, 3.417, 3.586], [7.962, 10.023, 2.025], [4.828, 3.587, 8.813], [9.301, 1.574, 9.104], [1.629, 8.74, 2.524], [5.481, 8.418, 3.995], [7.8, 10.12, 4.605], [8.721, 3.896, 0.085], [10.121, 0.351, 0.92], [2.757, 6.256, 2.41], [10.144, 9.606, 3.556], [4.545, 2.068, 1.666], [7.465, 1.322, 6.109], [7.016, 1.731, 3.353], [1.533, 7.312, 0.235], [8.582, 5.508, 2.005], [1.802, 4.784, 0.462], [9.533, 7.899, 0.844], [6.638, 3.803, 5.725], [0.146, 6.763, 2.906], [9.576, 0.06, 6.976], [2.775, 2.853, 4.125]], "Si": [[3.026, 3.786, 5.437], [2.617, 6.116, 0.825], [2.668, 8.891, 5.9], [3.469, 0.919, 1.796], [6.41, 7.312, 3.32], [0.963, 0.951, 0.429], [7.558, 4.774, 0.979], [6.78, 0.915, 4.675], [3.965, 8.073, 8.307], [8.44, 0.165, 0.678], [1.15, 3.884, 9.946], [10.484, 4.185, 4.978], [3.624, 2.752, 8.216], [9.203, 6.342, 3.234], [3.785, 10.621, 9.671], [5.796, 5.136, 5.569], [8.593, 9.309, 3.341], [8.23, 2.518, 9.816], [9.731, 7.518, 7.488], [1.381, 2.207, 3.588]]}}, "structure_relaxed_by_dft": {"cubic_cell_side_angstrom": 10.595, "positions_angstrom": {"Al": [[10.364, 1.325, 6.089], [5.612, 6.751, 0.079], [1.699, 6.256, 6.537], [1.205, 10.153, 3.52], [9.751, 10.434, 8.769], [7.859, 2.968, 6.609], [9.028, 8.051, 9.878], [6.453, 9.556, 9.211], [1.874, 7.202, 3.5], [0.451, 7.855, 1.517], [0.603, 3.517, 7.435], [6.196, 4.618, 8.657], [8.033, 9.883, 6.365], [1.89, 0.424, 7.938], [6.297, 2.207, 1.8], [4.523, 9.798, 3.921], [6.935, 7.46, 7.616], [8.808, 4.971, 9.143], [1.557, 8.062, 9.166]], "N": [[7.681, 3.525, 8.392], [8.475, 6.765, 8.589], [2.15, 7.396, 5.236], [1.743, 1.098, 2.316], [3.481, 1.111, 8.491], [8.207, 9.725, 9.853], [8.13, 7.643, 3.477], [10.421, 8.509, 8.658], [6.831, 5.459, 10.199], [1.439, 4.461, 5.877], [3.072, 9.1, 9.213], [5.574, 7.791, 9.001], [10.559, 4.466, 8.881], [9.693, 3.106, 6.102], [7.477, 1.564, 0.438]], "O": [[3.529, 2.793, 6.555], [0.995, 1.766, 7.246], [5.244, 0.454, 4.86], [6.503, 3.91, 1.822], [6.053, 7.129, 1.727], [0.895, 2.5, 0.114], [1.68, 9.698, 6.83], [6.119, 5.878, 7.054], [4.156, 10.177, 2.298], [6.773, 9.398, 7.481], [0.847, 0.199, 9.44], [2.753, 0.485, 0.325], [0.735, 1.07, 4.609], [0.022, 6.46, 6.818], [4.164, 4.942, 5.362], [3.97, 6.238, 10.558], [2.232, 3.551, 8.648], [6.274, 5.963, 4.255], [2.825, 9.83, 4.552], [5.303, 10.474, 10.095], [2.595, 6.929, 8.05], [8.51, 8.099, 6.458], [9.426, 5.349, 4.529], [4.091, 8.578, 6.715], [0.285, 3.409, 3.557], [7.946, 9.99, 2.044], [4.819, 3.63, 8.714], [9.253, 1.535, 9.042], [1.617, 8.73, 2.509], [5.481, 8.389, 3.998], [7.727, 10.07, 4.597], [8.71, 3.84, 0.096], [10.095, 0.344, 0.925], [2.786, 6.261, 2.386], [10.113, 9.583, 3.644], [4.526, 2.059, 1.64], [7.448, 1.29, 6.096], [7.01, 1.729, 3.335], [1.538, 7.275, 0.211], [8.577, 5.491, 1.978], [1.843, 4.751, 0.465], [9.508, 7.895, 0.881], [6.614, 3.772, 5.697], [0.172, 6.723, 2.899], [9.554, 10.591, 6.93], [2.775, 2.892, 4.077]], "Si": [[3.016, 3.786, 5.417], [2.647, 6.1, 0.803], [2.671, 8.849, 5.88], [3.454, 0.906, 1.797], [6.403, 7.289, 3.294], [0.968, 0.934, 0.409], [7.542, 4.732, 0.981], [6.74, 0.916, 4.648], [3.993, 8.025, 8.271], [8.416, 0.15, 0.684], [1.155, 3.882, 9.908], [10.428, 4.159, 4.959], [3.623, 2.743, 8.173], [9.185, 6.315, 3.218], [3.776, 10.563, 9.663], [5.8, 5.13, 5.537], [8.572, 9.278, 3.361], [8.197, 2.49, 9.771], [9.635, 7.475, 7.498], [1.384, 2.216, 3.57]]}}, "run_times": ["melt and quench on the learned potential PET-MAD-S 1.6 (with VASP's single points, to correct its pressure), 6 runs (100 to 103 atoms): 3,246 to 6,123 s each on 4 vCPUs (AMD EPYC, Intel Xeon).", "r²SCAN+rVV10 relaxation in VASP, 6 runs (100 to 103 atoms): 180 to 487 s each on 16 vCPUs (AMD EPYC, Intel Xeon).", "r²SCAN response to a field in VASP, 4 runs (100 to 103 atoms): 414 to 1,197 s each on 16 vCPUs (AMD EPYC, Intel Xeon).", "r²SCAN+rVV10 force constants in VASP, 4 runs (100 to 103 atoms): 332 to 675 s each on 16 vCPUs (AMD EPYC, Intel Xeon).", "r²SCAN+rVV10 elastic constants in VASP, 6 runs (100 to 103 atoms): 463 to 1,079 s each on 16 vCPUs (AMD EPYC, Intel Xeon).", "HSE06 levels in VASP, 4 runs (100 to 103 atoms): 108 to 155 s each on 16 vCPUs (AMD EPYC).", "r²SCAN optical spectrum in VASP, 4 runs (100 to 103 atoms): 335 to 557 s each on 16 vCPUs (AMD EPYC)."]}